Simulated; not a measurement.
{"formula": "ScSnNbO6", "space_group": "P4_2nm", "property": "spin–orbit splittings at the band edges", "method": {"name": "r²SCAN with spin–orbit coupling", "program": "dft", "known_error": "In our tests on 11 semiconductors with no atom heavier than tellurium, r²SCAN's split-off energies were typically 5% under the measured ones (in Carrier and Wei, arXiv:cond-mat/0403409), while its gaps are usually too narrow, and its spin splittings have had only one test against measurement (Sakano et al., arXiv:1205.3005)."}, "notes": ["The bands, and so the gap, were made self-consistent with spin–orbit coupling, with no atom moved.", "The remaining notes are on the crystal's structure and ground state.", "The gap in r²SCAN is typically 20 to 30% too narrow, by our tests."], "structure": {"cell": {"a": 4.772, "c": 9.456}, "sites": [["Sc", "2a", 0, 0, 0], ["Sn", "2a", 0, 0, 0.3318], ["Nb", "2a", 0, 0, 0.668], ["O", "4c", 0.1896, 0.1896, 0.5033], ["O", "4c", 0.1944, 0.1944, 0.8227], ["O", "4c", 0.2032, 0.2032, 0.1692]], "relaxed_in": "r²SCAN", "starting_structure": "a calculated one from the Alexandria database"}, "values": {"r²SCAN_gap_without_the_coupling_eV": 2.67, "r²SCAN_gap_with_the_coupling_eV": 2.68, "valence_top_at": "Γ", "conduction_bottom_at": "Γ", "valence_spin_splitting_meV": 0, "valence_spin_splitting_coefficient_α_eV_Å": "under 0.05", "conduction_spin_splitting_meV": 0, "conduction_spin_splitting_coefficient_α_eV_Å": "under 0.05"}, "ground_state": {"method": "r²SCAN", "program": "dft", "energy_above_hull_meV_per_atom": 47, "magnetic_order": "none"}, "notes_on_the_results": {"notes": ["Without the coupling, neither edge is a threefold level that lies clear of the other bands, so no split-off energy is given.", "Spins at the valence edge: the band's two branches lie within 1 meV of each other. Near Γ they have no splitting that is linear in k, or one with a coefficient under 0.05 eV Å.", "Spins at the conduction edge: the band's two branches lie within 1 meV of each other. Near Γ they have no splitting that is linear in k, or one with a coefficient under 0.05 eV Å."]}, "run_times": {"this_property": ["r²SCAN+SOC single point with band energies (18 atoms, 75 k-points, with a search for the band edges over many further k-points): 47 s on 16 vCPUs (AMD EPYC)."]}}